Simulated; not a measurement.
{"material": "Pnma GeSe(100) on P6₃/mmc BN(0001)", "family": "junctions of semiconductors and insulators", "design": {"substrate": "BN", "film": "GeSe", "fit": 1}, "method": "One abrupt interface between two stoichiometric slabs in vacuum, at 0 K, with the film strained to the substrate. Indices are on the axes of each space group's standard setting. Each crystal was relaxed beforehand in r²SCAN+rVV10 in VASP. The learned potential PET-MAD ranked its faces and endings, and with D3 chose the arrangement, and but for magnetic metals and some other magnets set the film's thinning and inner displacements and each slab's far face, which DFT holds as they are. r²SCAN+rVV10 in our DFT code (PAW, 480 eV, dipole correction) relaxed up to 6 Å on each side of the interface, and the same atoms of each slab alone, for up to three pairs of endings. The values are those of the pair with the highest work of separation less the cost of its two cuts, which is the potential's less what the bare slabs gain in DFT. Band edges are those of the unstrained bulk crystals in HSE06, plus any spin–orbit shift from r²SCAN in VASP, lined up by the atoms' potentials in each slab's middle, and followed to the interface along any field there.", "check_against_measurements": {"summary": "The valence offsets were compared with published measurements on 103 pairs, whatever face was measured, and the conduction offsets on 40, many of them derived from measured gaps. They were 0.91 and 0.93 eV off (root mean square). Half of the valence offsets were within 0.38 eV, but 19 missed by over 1 eV, and the worst by 3.9 eV. Sorted afterwards, those with a face that is said to be made neutral by a partly filled plane, or with a warning of a field, did no better than predicting no change, and those with a gap of over 6 eV were about 1.2 eV off. The work and the dipole are unchecked. About a fifth of the library was added after this comparison: most of its magnets, ordered alloys and semimetals, every crystal of over 24 atoms, and those with Pr, Nd or a noble gas.", "properties": {"valence offset": {"bar": "missed, with a mean error in a change of 0.92 eV, against a bar of 0.35 and 1.76 for predicting no change", "least_change_taken_as_resolved": "0.95 eV"}, "conduction offset": {"bar": "missed, with a mean error in a change of 0.70 eV, against a bar of 0.35 and 1.42 for predicting no change", "least_change_taken_as_resolved": "0.95 eV"}}}, "warnings": ["Nothing tests how far the two crystals would react in time, or whether this interface could be grown. Other faces, endings or oxygen contents can give very different values."], "caution": "Some of these results are doubtful; see the notes after them.", "substrate": {"formula": "BN", "space_group": "P6_3/mmc", "lattice_lengths_A": [2.502, 2.502, 6.471], "face": "(0001)", "cells_in_the_ending": 1, "outer_planes_before_relaxing": "BN, BN at 3.2 Å", "on_the_relaxed_bare_face": "each element's outermost atom lies at a depth of 0.0 Å for B and 0.0 Å for N", "hse06_gap_eV": 5.52, "r2scan_rvv10_gap_without_spin_orbit_coupling_eV": 4.72, "spin_orbit_coupling_included": false, "bare_ionisation_energy_eV": 6.59, "bare_electron_affinity_eV": 1.07}, "film": {"formula": "GeSe", "space_group": "Pnma", "lattice_lengths_A": [10.904, 3.785, 4.571], "face": "(100)", "cells_in_the_ending": 1, "outer_planes_before_relaxing": "GeSe, GeSe at 2.6 Å", "on_the_relaxed_bare_face": "each element's outermost atom lies at a depth of 0.0 Å for Ge and 0.2 Å for Se", "note": "The lattice lengths are the unstrained crystal's, and the bare levels the strained film's.", "hse06_gap_eV": 1.33, "r2scan_rvv10_gap_without_spin_orbit_coupling_eV": 1.04, "spin_orbit_coupling_included": true, "bare_ionisation_energy_eV": 4.97, "bare_electron_affinity_eV": 3.64}, "fit": "4 cells of GeSe(100) on 13 of BN(0001), with [021] along [7-5-20], in 70.5 Å² and 236 atoms; the film is strained by +3.2% and −1.3% in the plane and −0.1% along its normal", "values": {"valence_offset_eV": 1.89, "conduction_offset_eV": -2.3, "work_of_separation_J_per_m2": 0.34, "shortest_distance_across_A": 3.44, "interface_dipole_eV": 0.27, "alignment": "straddling (type I), with the lower conduction edge in GeSe and the higher valence edge in GeSe"}, "standard_errors": {}, "definitions": {"valence_offset_eV": "The film's valence edge less the substrate's.", "conduction_offset_eV": "The film's conduction edge less the substrate's.", "work_of_separation_J_per_m2": "The energy to part the interface into two relaxed slabs, with the film still strained.", "shortest_distance_across_A": "The shortest distance between an atom of the substrate and one of the film.", "interface_dipole_eV": "How far joining raises the film's levels against the substrate's, from where a common vacuum level puts them."}, "search": ["the learned potential PET-MAD, with D3's dispersion, relaxed 32 placings, and has a work of separation of 0.31 J/m² for this one", "BN ends, before relaxing and in one cell of its face, in BN, BN at 3.2 Å", "GeSe ends, before relaxing and in one cell of its face, in GeSe, GeSe at 2.6 Å"], "other_endings": [], "bonding": "shortest distance across 3.44 Å (Ge–N, the film's atom first); contacts within 1.17 times their covalent radii and 0.7 Å of both atoms' shortest: none", "structure": {"cell_A": [[-2.502, 8.668, 0.0], [-6.256, -6.501, 0.0], [0.0, 0.0, 60.48]], "symbols": "B N B N B N B N B N B N B N B N B N B N B N B N B N B N B N B N B N B N B N B N B N B N B N B N B N B N B N B N B N B N B N B N B N B N B N B N B N B N B N B N B N B N B N B N B N B N B N B N B N B N B N B N B N B N B N B N B N B N B N B N B N B N B N B N B N B N B N B N B N B N B N B N B N B N B N B N B N B N Ge Se Se Ge Ge Se Se Ge Ge Se Se Ge Ge Se Se Ge Ge Se Se Ge Ge Se Se Ge Ge Se Se Ge Ge Se Se Ge Ge Se Se Ge Ge Se Se Ge Ge Se Se Ge Ge Se Se Ge Ge Se Se Ge Ge Se Se Ge Ge Se Se Ge Ge Se Se Ge Ge Se Se Ge Ge Se Se Ge Ge Se Se Ge Ge Se Se Ge", "substrate_atoms": 156, "positions_from_the_learned_potential_A": [[-4.99, -2.89, 7.93], [-3.74, -3.61, 7.93], [-3.76, -3.62, 11.25], [-5.01, -2.9, 11.25], [-5.0, -2.89, 14.62], [-3.75, -3.61, 14.62], [-3.75, -3.61, 17.85], [-5.0, -2.89, 17.85], [-5.0, -2.87, 21.21], [-3.74, -3.6, 21.21], [-3.76, -3.56, 24.55], [-5.01, -2.84, 24.53], [-6.24, -0.72, 7.93], [-4.99, -1.44, 7.93], [-5.01, -1.45, 11.25], [-6.27, -0.73, 11.25], [-6.26, -0.72, 14.62], [-5.0, -1.44, 14.62], [-5.0, -1.44, 17.85], [-6.26, -0.72, 17.85], [-6.25, -0.71, 21.21], [-5.0, -1.43, 21.21], [-5.01, -1.4, 24.55], [-6.26, -0.67, 24.56], [-7.49, 1.44, 7.93], [-6.24, 0.72, 7.93], [-6.27, 0.71, 11.25], [-7.52, 1.44, 11.25], [-7.51, 1.44, 14.62], [-6.26, 0.72, 14.62], [-6.26, 0.72, 17.85], [-7.51, 1.44, 17.85], [-7.5, 1.46, 21.21], [-6.25, 0.74, 21.21], [-6.26, 0.77, 24.56], [-7.51, 1.49, 24.56], [-3.74, -0.72, 7.93], [-2.49, -1.44, 7.93], [-2.51, -1.45, 11.25], [-3.76, -0.73, 11.25], [-3.75, -0.72, 14.62], [-2.5, -1.44, 14.62], [-2.5, -1.44, 17.85], [-3.75, -0.72, 17.85], [-3.74, -0.71, 21.21], [-2.49, -1.43, 21.21], [-2.5, -1.39, 24.56], [-3.76, -0.67, 24.56], [-4.99, 1.44, 7.93], [-3.74, 0.72, 7.93], [-3.76, 0.71, 11.25], [-5.01, 1.44, 11.25], [-5.0, 1.44, 14.62], [-3.75, 0.72, 14.62], [-3.75, 0.72, 17.85], [-5.0, 1.44, 17.85], [-5.0, 1.46, 21.21], [-3.75, 0.74, 21.21], [-3.76, 0.77, 24.56], [-5.01, 1.5, 24.56], [-6.24, 3.61, 7.93], [-4.99, 2.89, 7.93], [-5.01, 2.88, 11.25], [-6.27, 3.6, 11.25], [-6.26, 3.61, 14.62], [-5.0, 2.89, 14.62], [-5.0, 2.89, 17.85], [-6.26, 3.61, 17.85], [-6.25, 3.63, 21.21], [-5.0, 2.91, 21.21], [-5.01, 2.94, 24.56], [-6.26, 3.66, 24.55], [-2.49, 1.44, 7.93], [-1.23, 0.72, 7.93], [-1.26, 0.71, 11.25], [-2.51, 1.44, 11.25], [-2.5, 1.44, 14.62], [-1.25, 0.72, 14.62], [-1.25, 0.72, 17.85], [-2.5, 1.44, 17.85], [-2.49, 1.46, 21.21], [-1.24, 0.74, 21.21], [-1.25, 0.77, 24.56], [-2.5, 1.5, 24.55], [-3.74, 3.61, 7.93], [-2.49, 2.89, 7.93], [-2.51, 2.88, 11.25], [-3.76, 3.6, 11.25], [-3.75, 3.61, 14.62], [-2.5, 2.89, 14.62], [-2.5, 2.89, 17.85], [-3.75, 3.61, 17.85], [-3.74, 3.63, 21.21], [-2.49, 2.9, 21.21], [-2.5, 2.94, 24.55], [-3.76, 3.66, 24.55], [-4.99, 5.78, 7.93], [-3.74, 5.06, 7.93], [-3.76, 5.05, 11.25], [-5.01, 5.77, 11.25], [-5.0, 5.78, 14.62], [-3.75, 5.06, 14.62], [-3.75, 5.06, 17.85], [-5.0, 5.78, 17.85], [-4.99, 5.79, 21.21], [-3.74, 5.07, 21.21], [-3.75, 5.11, 24.55], [-5.01, 5.83, 24.55], [-6.24, -5.06, 7.93], [-7.49, 2.89, 7.93], [-7.52, 2.88, 11.25], [-6.27, -5.07, 11.25], [-6.26, -5.06, 14.62], [-7.51, 2.89, 14.62], [-7.51, 2.89, 17.85], [-6.26, -5.06, 17.85], [-6.25, -5.04, 21.21], [-7.5, 2.9, 21.21], [-7.51, 2.94, 24.56], [-6.26, -5.0, 24.55], [-1.23, 3.61, 7.93], [-6.24, -3.61, 7.93], [-6.27, -3.62, 11.25], [-1.26, 3.6, 11.25], [-1.25, 3.61, 14.62], [-6.26, -3.61, 14.62], [-6.26, -3.61, 17.85], [-1.25, 3.61, 17.85], [-1.24, 3.63, 21.21], [-6.25, -3.6, 21.21], [-6.26, -3.56, 24.55], [-1.25, 3.66, 24.54], [-2.49, 5.78, 7.93], [-7.49, -1.44, 7.93], [-7.52, -1.45, 11.25], [-2.51, 5.77, 11.25], [-2.5, 5.78, 14.62], [-7.51, -1.44, 14.62], [-7.51, -1.44, 17.85], [-2.5, 5.78, 17.85], [-2.49, 5.79, 21.21], [-7.5, -1.43, 21.21], [-7.51, -1.39, 24.56], [-2.5, 5.83, 24.55], [-1.23, -0.72, 7.93], [-2.49, 7.22, 7.93], [-2.51, 7.21, 11.25], [-1.26, -0.73, 11.25], [-1.25, -0.72, 14.62], [-2.5, 7.22, 14.62], [-2.5, 7.22, 17.85], [-1.25, -0.72, 17.85], [-1.24, -0.71, 21.21], [-2.49, 7.24, 21.21], [-2.51, 7.27, 24.56], [-1.25, -0.67, 24.56], [-2.43, 0.34, 52.55], [-5.01, 0.46, 52.36], [-2.05, 0.73, 50.09], [-2.28, 3.31, 49.9], [-3.28, -0.52, 47.07], [-3.52, 2.04, 46.8], [-6.8, -4.19, 44.58], [-3.12, 2.46, 44.32], [-2.43, 0.34, 41.61], [-5.01, 0.48, 41.36], [-2.04, 0.76, 39.13], [-2.27, 3.32, 38.87], [-3.28, -0.52, 36.17], [-3.52, 2.04, 35.91], [-6.8, -4.19, 33.68], [-3.12, 2.46, 33.42], [-2.44, 0.36, 30.58], [-5.03, 0.48, 30.4], [-2.05, 0.76, 28.09], [-2.28, 3.34, 27.96], [-5.55, -2.91, 52.55], [-1.88, 3.71, 52.36], [-5.18, -2.52, 50.09], [-5.41, 0.06, 49.9], [-6.41, -3.77, 47.07], [-6.64, -1.21, 46.8], [-3.67, -0.94, 44.58], [-6.25, -0.79, 44.32], [-5.55, -2.91, 41.61], [-1.88, 3.74, 41.36], [-5.17, -2.49, 39.13], [-5.4, 0.07, 38.87], [-6.41, -3.77, 36.17], [-6.64, -1.21, 35.91], [-3.67, -0.94, 33.68], [-6.25, -0.79, 33.42], [-5.57, -2.89, 30.58], [-1.91, 3.73, 30.4], [-5.18, -2.49, 28.09], [-5.4, 0.09, 27.96], [-2.11, 6.3, 52.55], [-2.2, -2.24, 52.36], [-7.99, 0.19, 50.09], [-5.72, -5.9, 49.9], [-2.97, 5.44, 47.07], [-0.7, -0.67, 46.8], [-6.49, 1.77, 44.58], [-0.31, -0.25, 44.32], [-2.11, 6.3, 41.61], [-2.19, -2.22, 41.36], [-7.98, 0.22, 39.13], [-5.71, -5.89, 38.87], [-2.97, 5.44, 36.17], [-0.7, -0.67, 35.91], [-6.49, 1.77, 33.68], [-0.31, -0.25, 33.42], [-2.13, 6.31, 30.58], [-2.22, -2.23, 30.42], [-8.0, 0.21, 28.09], [-5.71, -5.87, 27.96], [-5.24, 3.05, 52.55], [-5.33, -5.5, 52.36], [-4.86, 3.44, 50.09], [-2.59, -2.65, 49.9], [-6.1, 2.19, 47.07], [-3.83, -3.92, 46.8], [-3.36, 5.02, 44.58], [-3.44, -3.5, 44.32], [-5.24, 3.05, 41.61], [-5.32, -5.47, 41.36], [-4.85, 3.47, 39.13], [-2.59, -2.64, 38.87], [-6.1, 2.19, 36.17], [-3.83, -3.92, 35.91], [-3.36, 5.02, 33.68], [-3.44, -3.5, 33.42], [-5.26, 3.07, 30.58], [-5.35, -5.48, 30.4], [-4.87, 3.48, 28.1], [-2.58, -2.6, 27.98]], "relaxed_positions_A": [[-4.99, -2.89, 7.93], [-3.74, -3.61, 7.93], [-3.76, -3.62, 11.25], [-5.01, -2.9, 11.25], [-5.0, -2.89, 14.62], [-3.75, -3.61, 14.62], [-3.75, -3.61, 17.85], [-5.0, -2.89, 17.85], [-5.0, -2.87, 21.2], [-3.75, -3.59, 21.2], [-3.76, -3.57, 24.51], [-5.01, -2.84, 24.5], [-6.24, -0.72, 7.93], [-4.99, -1.44, 7.93], [-5.01, -1.45, 11.25], [-6.27, -0.73, 11.25], [-6.26, -0.72, 14.62], [-5.0, -1.44, 14.62], [-5.0, -1.44, 17.85], [-6.26, -0.72, 17.85], [-6.25, -0.7, 21.2], [-5.0, -1.43, 21.2], [-5.01, -1.4, 24.53], [-6.26, -0.68, 24.55], [-7.49, 1.44, 7.93], [-6.24, 0.72, 7.93], [-6.27, 0.71, 11.25], [-7.52, 1.44, 11.25], [-7.51, 1.44, 14.62], [-6.26, 0.72, 14.62], [-6.26, 0.72, 17.85], [-7.51, 1.44, 17.85], [-7.5, 1.46, 21.2], [-6.25, 0.74, 21.2], [-6.26, 0.77, 24.54], [-7.51, 1.49, 24.55], [-3.74, -0.72, 7.93], [-2.49, -1.44, 7.93], [-2.51, -1.45, 11.25], [-3.76, -0.73, 11.25], [-3.75, -0.72, 14.62], [-2.5, -1.44, 14.62], [-2.5, -1.44, 17.85], [-3.75, -0.72, 17.85], [-3.75, -0.7, 21.2], [-2.5, -1.43, 21.2], [-2.5, -1.4, 24.54], [-3.76, -0.68, 24.55], [-4.99, 1.44, 7.93], [-3.74, 0.72, 7.93], [-3.76, 0.71, 11.25], [-5.01, 1.44, 11.25], [-5.0, 1.44, 14.62], [-3.75, 0.72, 14.62], [-3.75, 0.72, 17.85], [-5.0, 1.44, 17.85], [-5.0, 1.46, 21.2], [-3.75, 0.74, 21.2], [-3.76, 0.77, 24.54], [-5.01, 1.49, 24.54], [-6.24, 3.61, 7.93], [-4.99, 2.89, 7.93], [-5.01, 2.88, 11.25], [-6.27, 3.6, 11.25], [-6.26, 3.61, 14.62], [-5.0, 2.89, 14.62], [-5.0, 2.89, 17.85], [-6.26, 3.61, 17.85], [-6.25, 3.63, 21.2], [-5.0, 2.91, 21.2], [-5.01, 2.94, 24.53], [-6.26, 3.66, 24.52], [-2.49, 1.44, 7.93], [-1.23, 0.72, 7.93], [-1.26, 0.71, 11.25], [-2.51, 1.44, 11.25], [-2.5, 1.44, 14.62], [-1.25, 0.72, 14.62], [-1.25, 0.72, 17.85], [-2.5, 1.44, 17.85], [-2.5, 1.46, 21.2], [-1.25, 0.74, 21.2], [-1.25, 0.77, 24.53], [-2.5, 1.49, 24.53], [-3.74, 3.61, 7.93], [-2.49, 2.89, 7.93], [-2.51, 2.88, 11.25], [-3.76, 3.6, 11.25], [-3.75, 3.61, 14.62], [-2.5, 2.89, 14.62], [-2.5, 2.89, 17.85], [-3.75, 3.61, 17.85], [-3.75, 3.63, 21.2], [-2.5, 2.91, 21.2], [-2.5, 2.94, 24.51], [-3.75, 3.66, 24.52], [-4.99, 5.78, 7.93], [-3.74, 5.06, 7.93], [-3.76, 5.05, 11.25], [-5.01, 5.77, 11.25], [-5.0, 5.78, 14.62], [-3.75, 5.06, 14.62], [-3.75, 5.06, 17.85], [-5.0, 5.78, 17.85], [-5.0, 5.8, 21.2], [-3.75, 5.08, 21.2], [-3.75, 5.1, 24.52], [-5.01, 5.82, 24.52], [-6.24, -5.06, 7.93], [-7.49, 2.89, 7.93], [-7.52, 2.88, 11.25], [-6.27, -5.07, 11.25], [-6.26, -5.06, 14.62], [-7.51, 2.89, 14.62], [-7.51, 2.89, 17.85], [-6.26, -5.06, 17.85], [-6.25, -5.04, 21.2], [-7.5, 2.91, 21.2], [-7.51, 2.94, 24.54], [-6.26, -5.01, 24.52], [-1.23, 3.61, 7.93], [-6.24, -3.61, 7.93], [-6.27, -3.62, 11.25], [-1.26, 3.6, 11.25], [-1.25, 3.61, 14.62], [-6.26, -3.61, 14.62], [-6.26, -3.61, 17.85], [-1.25, 3.61, 17.85], [-1.25, 3.63, 21.2], [-6.25, -3.59, 21.2], [-6.26, -3.57, 24.51], [-1.25, 3.66, 24.51], [-2.49, 5.78, 7.93], [-7.49, -1.44, 7.93], [-7.52, -1.45, 11.25], [-2.51, 5.77, 11.25], [-2.5, 5.78, 14.62], [-7.51, -1.44, 14.62], [-7.51, -1.44, 17.85], [-2.5, 5.78, 17.85], [-2.5, 5.8, 21.2], [-7.5, -1.43, 21.2], [-7.51, -1.4, 24.53], [-2.5, 5.82, 24.53], [-1.23, -0.72, 7.93], [-2.49, 7.22, 7.93], [-2.51, 7.21, 11.25], [-1.26, -0.73, 11.25], [-1.25, -0.72, 14.62], [-2.5, 7.22, 14.62], [-2.5, 7.22, 17.85], [-1.25, -0.72, 17.85], [-1.25, -0.7, 21.2], [-2.5, 7.24, 21.2], [-2.5, 7.27, 24.54], [-1.25, -0.68, 24.55], [-2.46, 0.31, 52.48], [-5.04, 0.44, 52.29], [-2.08, 0.7, 50.02], [-2.31, 3.28, 49.82], [-3.31, -0.55, 46.99], [-3.55, 2.01, 46.73], [-6.83, -4.21, 44.51], [-3.15, 2.43, 44.25], [-2.46, 0.31, 41.54], [-5.04, 0.46, 41.28], [-2.07, 0.73, 39.06], [-2.3, 3.3, 38.8], [-3.31, -0.55, 36.1], [-3.55, 2.01, 35.84], [-6.83, -4.21, 33.61], [-3.15, 2.43, 33.35], [-2.44, 0.36, 30.58], [-5.03, 0.49, 30.39], [-2.05, 0.76, 28.09], [-2.29, 3.34, 27.93], [-5.58, -2.94, 52.48], [-1.92, 3.69, 52.29], [-5.21, -2.55, 50.02], [-5.44, 0.03, 49.82], [-6.44, -3.8, 46.99], [-6.68, -1.24, 46.73], [-3.7, -0.96, 44.51], [-6.28, -0.82, 44.25], [-5.58, -2.94, 41.54], [-1.91, 3.71, 41.28], [-5.2, -2.52, 39.06], [-5.43, 0.05, 38.8], [-6.44, -3.8, 36.1], [-6.68, -1.24, 35.84], [-3.7, -0.96, 33.61], [-6.28, -0.82, 33.35], [-5.57, -2.9, 30.58], [-1.9, 3.74, 30.39], [-5.18, -2.49, 28.09], [-5.41, 0.09, 27.93], [-2.14, 6.27, 52.48], [-2.23, -2.27, 52.29], [-8.02, 0.16, 50.02], [-5.75, -5.93, 49.82], [-3.0, 5.41, 46.99], [-0.73, -0.69, 46.73], [-6.52, 1.75, 44.51], [-0.34, -0.27, 44.25], [-2.14, 6.27, 41.54], [-2.22, -2.25, 41.28], [-8.01, 0.19, 39.06], [-5.74, -5.91, 38.8], [-3.0, 5.41, 36.1], [-0.73, -0.69, 35.84], [-6.52, 1.75, 33.61], [-0.34, -0.27, 33.35], [-2.13, 6.31, 30.58], [-2.22, -2.22, 30.41], [-8.0, 0.22, 28.09], [-5.72, -5.87, 27.94], [-5.27, 3.02, 52.48], [-5.36, -5.52, 52.29], [-4.89, 3.41, 50.02], [-2.62, -2.68, 49.82], [-6.13, 2.16, 46.99], [-3.86, -3.94, 46.73], [-3.39, 5.0, 44.51], [-3.47, -3.52, 44.25], [-5.27, 3.02, 41.54], [-5.35, -5.5, 41.28], [-4.88, 3.44, 39.06], [-2.62, -2.66, 38.8], [-6.13, 2.16, 36.1], [-3.86, -3.94, 35.84], [-3.39, 5.0, 33.61], [-3.47, -3.52, 33.35], [-5.26, 3.06, 30.57], [-5.34, -5.47, 30.4], [-4.87, 3.48, 28.09], [-2.59, -2.6, 27.95]], "largest_force_eV_per_A": 0.029}, "notes_on_the_results": {"warnings": ["The calculated cell of GeSe differs in shape from its measured one by over 5%, so the fit and the strains may not be the real crystal's."]}, "run_times": ["structure search with the learned potential PET-MAD and D3 (236 atoms): 890 s on 16 vCPUs (Intel Xeon).", "r²SCAN+rVV10 potentials and edges of a bulk crystal in our DFT code, 2 runs (4 to 8 atoms): 3 to 7 s each on 16 vCPUs (AMD EPYC).", "HSE06 band edges of a bulk crystal in our DFT code, 2 runs (4 to 8 atoms): 4 to 10 s each on 16 vCPUs (AMD EPYC).", "r²SCAN+rVV10 relaxation of a slab in our DFT code, 3 runs (80 to 236 atoms): 90 to 615 s each on 16 vCPUs (Intel Xeon).", "r²SCAN+rVV10 single point of a slab in our DFT code (236 atoms): 245 s on 60 vCPUs (Intel Xeon).", "r²SCAN+rVV10 single point of a slab in our DFT code, 2 runs (80 to 156 atoms): 58 to 172 s each on 16 vCPUs (AMD EPYC, Intel Xeon)."]}